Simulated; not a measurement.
{"formula": "KNaSmTaO5", "space_group": "P4/nmm", "property": "self-trapping of a carrier as a small polaron", "of": {"carrier": "electron"}, "method": {"name": "r²SCAN supercell at one k-point, searched from several distortions in PBEsol, with the carrier's self-interaction avoided by taking its energy from an orbital of the distorted, neutral cell and its forces from a run with a twentieth of it, and corrected for the cell's size", "program": "VASP 6.6.1, with our DFT code for the permittivities, and pydefect 0.10.1 for the correction", "known_error": "In 34 cases in oxides and halides, of which only three were free holes, it agreed with measurement on whether a carrier traps itself."}, "notes": ["The remaining notes are on the crystal's structure and ground state.", "Sm is calculated as trivalent, with its 4f electrons held in the core, so their moment and levels are left out. Its PAW file is pslibrary's, regenerated with an added f projector that was set by agreement with VASP.", "Sm's empty 4f level may really lie below the conduction band, and narrow the gap.", "The gap in r²SCAN is usually too narrow, unless a real 4f level lies inside it.", "The ground state's values with spin–orbit coupling are our DFT code's without it, plus the changes that VASP finds in r²SCAN, since our DFT code can't add it with our PAW files that hold 4f electrons in the core."], "caution": "Some of these results are doubtful; see the notes after them.", "values": {"trapping_energy_eV": null}, "structure": {"origin_choice": 2, "cell": {"a": 5.691, "c": 8.226}, "sites": [["K", "2a", 0.75, 0.25, 0], ["Na", "2c", 0.25, 0.25, 0.2411], ["Sm", "2b", 0.75, 0.25, 0.5], ["Ta", "2c", 0.25, 0.25, 0.7407], ["O", "2c", 0.25, 0.25, 0.9649], ["O", "8j", 0.0187, 0.0187, 0.6693]], "relaxed_in": "r²SCAN", "starting_structure": "a calculated one from the Materials Project"}, "ground_state": {"method": "r²SCAN", "program": "our DFT code", "energy_above_hull_meV_per_atom": 0, "magnetic_order_without_4f_moments": "none"}, "notes_on_the_results": {"notes": ["The supercell has 72 atoms, and its images lie 11.4 Å apart. In that cell, at one mean-value k-point, away from Γ, VASP relaxed three starting distortions with PBEsol, and then with r²SCAN the two lowest that stayed localised. In r²SCAN, at that k-point, the undistorted cell's lowest empty orbital is 36% on Sm, 27% on O, 25% on Ta and 10% on K, counting only what lies within spheres about the atoms, which would miss much of it if it is s-like. The electron's level is the energy of the lowest empty orbital of the distorted, neutral cell.", "The numbers below aren't settled, and the electron may not be trapped at all, since it is spread over many atoms, and bound only by the correction for the cell's size.", "The electron traps itself, and gains 0.25 eV over a free one at the conduction-band bottom. Its level lies 1.23 eV below that edge, and the distortion costs 0.98 eV of that. But little of this electron lies on any one atom. Beside defects, such electrons came out up to 1 eV deeper than in HSE06, so it may really be free.", "21% of its orbital is on one Ta, with 31% in all on four Sm and 7% on one O nearby. The Ta's 5 bonds to O, of 1.85 to 1.96 Å, lengthen by between 0.01 and 0.04 Å.", "These energies already include pydefect's correction for the cell's small size, mostly for the ions' polarisation beyond it. It lowers the electron's energy by 0.42 eV and deepens its level by 0.84 eV, but those parts depend on the supercell, and only the totals belong to the crystal. The correction uses a high-frequency permittivity of 3.1 to 3.3 by axis, and a static permittivity of 12.2 to 12.8 by axis.", "Other starting structures left the electron on a single Ta (one with 5 O neighbours) but with another distortion, 0.21 eV higher. Starting from a distortion around Sm didn't leave the electron there in PBEsol. Spin–orbit coupling is left out, which on Ta could change the trapping energy by a tenth of an eV or more. The 4f shell of Sm is frozen, so the electron can't go into it here. If it does in the real crystal, it is trapped more deeply.", "Hopping barrier: not settled, since at a hop's midpoint the carrier spreads too far for this cell to show whether it is still bound."]}, "run_times": {"this_property": ["Our DFT code, r²SCAN single point (18 atoms, 36 k-points): 11 s on 4 vCPUs (Intel Xeon).", "Our DFT code, r²SCAN DFPT Γ-point phonons, permittivity and Born charges with their ground state (18 atoms, 36 k-points): 3.5 min on 16 vCPUs (AMD EPYC).", "pydefect, finite-size charge corrections, 5 runs: 2 to 4 s each on 4 vCPUs (Intel Xeon), summing to 15 s."]}}